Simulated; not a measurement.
{"formula": "Y2ScAuC", "space_group": "P4/mmm", "property": "magnetic ground state among collinear orders", "method": {"name": "r²SCAN", "program": "dft", "known_error": "On metals with no moment on V to Ni or in an f shell in our tests, it told rightly whether a magnet has a net moment or is an antiferromagnet in 4 of 7, gave moments to 7 of 18 that have no magnetic order, and made weak magnets' moments several times too large. Its competing phases and elements may have used any of our builds. Put on one zero, their energies agreed within 0.13 meV per atom in nine of ten, but about one magnetic run in fifty ended in another state."}, "notes": ["The moments are spins alone, and a site's is that within a sphere whose radius is about 0.4 of its atom's shortest bond.", "The values with spin–orbit coupling rest on a further run, with no atom moved and the spins started along c. All the others leave it out.", "This is the lowest state found from two collinear starts."], "caution": "Some of these results are doubtful; see the notes after them.", "structure": {"cell": {"a": 4.905, "c": 4.379}, "sites": [["Y", "2e", 0, 0.5, 0.5], ["Sc", "1a", 0, 0, 0], ["Au", "1c", 0.5, 0.5, 0], ["C", "1b", 0, 0, 0.5]], "relaxed_in": "r²SCAN", "starting_structure": "a calculated one from the Alexandria database"}, "values": {"magnetic_order": "ferromagnetic", "kind_of_order_is_decided_in_this_method": false, "net_moment_μB_per_formula_unit": 0.29, "magnetisation_T": 0.032, "site_moments_μB": {"Sc": 0.03}, "spin_polarisation_at_fermi_level_percent": -25, "with_spin_orbit": {"net_spin_moment_μB_per_formula_unit": 0.0}, "without_it_on_the_same_k_points": {"net_spin_moment_μB_per_formula_unit": 0.42}}, "ground_state": {"method": "r²SCAN", "program": "dft", "energy_above_hull_meV_per_atom": 79}, "notes_on_the_results": {"notes": ["The polarisation is averaged over about 0.1 eV, and is negative since it favours the minority spin.", "The magnetic order is undecided, since no order with opposed spins was tried. The values are for parallel spins. DFT often gives a metal weak moments that the real one lacks, so this one's may not be real.", "Its states at the Fermi level have no value with spin–orbit coupling, since the ground state and the further runs with it and without it don't all have the same net moment, which may or may not be the coupling's doing.", "The moments vanish in a run with spin–orbit coupling, so the magnetic order that is given may exist only without it."]}}